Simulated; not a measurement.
{"series": "On fluorinated α-Al₂O₃(0001), with 15.3 F per nm², AlCl(CH₃)₂ hands one Cl after another to one Al atom", "what_changes": "the number that the atom has already", "about": "These values are gathered from the members' own records, and the series may have further members that aren't given here. A pair of members is compared in the methods that have both. The methods disagree on it if two put it in opposite orders, each by more than any stated margin, and it's otherwise too close to tell if one is within that margin. Signs are counted likewise. A percentage is null where the mean size is within the margin. Agreement between methods doesn't show that they're right.", "quantities": [{"quantity": "the adsorption energy, in eV", "methods_and_checks": ["A model of a step in thermal atomic layer etching. Materials and reagents are varied systematically, so this pair needn't be a known or workable etch. A star marks what is bound to the surface. Each gas is the one written molecule, though some would condense or form dimers, as those of Al and Ga do strongly. Plane-wave PAW DFT on slabs in the DFT code, with no zero-point terms. A learned potential proposed the structures, r²SCAN+rVV10 converged them, and any other method is a single point on those. This sort missed our check against the temperatures at which chlorosilanes begin to exchange Cl for F on fluoride powders, which tests only an order. Over 14 cases, the path's highest point over the free reagent in r²SCAN+rVV10 put 16 of 22 like pairs (73%) in the measured order, where the mark was 75% and chance gives 50%. No other reagent or sort of surface was tested. Si(CH₃)₄, which doesn't react, lay above SiCl₄ on 5 of the 5 fluorides that have both values, where the mark was 5 of 6. No single step's measured barrier was found. RPBE has no dispersion term, so can put a state that dispersion binds, as it does a large adsorbed molecule, far too high. The methods' agreement is therefore also counted without it. A search with twice the effort and another seed led DFT to a highest saddle or a product over 0.1 eV lower in 8 of 28 repeated cases (by up to 1.19 eV), and to another sort of outcome in 3. On bare oxides alone, it found a lower one in 4 of 7. "], "members": [{"member": "0", "note": "F* + AlCl(CH₃)₂ → Cl* + AlF(CH₃)₂. Its own record lists a doubt.", "r²SCAN+rVV10": -0.4, "HSE06-D3(BJ)": -0.51, "rev-vdW-DF2": -0.34, "RPBE": 0.23, "ωB97M-V": -0.43}, {"member": "1", "note": "F* + AlCl(CH₃)₂ → Cl* + AlF(CH₃)₂. Its own record lists a doubt.", "r²SCAN+rVV10": -0.41, "HSE06-D3(BJ)": -0.51, "rev-vdW-DF2": -0.35, "RPBE": 0.26, "ωB97M-V": -0.44}, {"member": "2", "note": "F* + AlCl(CH₃)₂ → Cl* + AlF(CH₃)₂. The forms with several ligands are from one search alone. Its own record lists a doubt.", "r²SCAN+rVV10": -0.41, "HSE06-D3(BJ)": -0.52, "rev-vdW-DF2": -0.36, "RPBE": 0.25, "ωB97M-V": -0.45}], "agreement": {"margin": 0.03, "all methods but RPBE": {"on_each_member's_sign": {"agree": 3, "disagree": 0}, "on_each_pair's_order": {"agree": 0, "disagree": 0, "too_close_to_tell": 3}}, "all methods": {"on_each_member's_sign": {"agree": 0, "disagree": 3}, "on_each_pair's_order": {"agree": 0, "disagree": 0, "too_close_to_tell": 3}}, "HSE06-D3(BJ) against r²SCAN+rVV10": {"on_each_member's_sign": {"agree": 3, "disagree": 0}, "on_each_pair's_order": {"agree": 0, "disagree": 0, "too_close_to_tell": 3}, "mean_difference": -0.107, "mean_absolute_difference_as_percent_of_the_mean_size": 26.2, "mean_absolute_difference_in_changes_between_members_as_percent_of_their_mean_size": null}, "rev-vdW-DF2 against r²SCAN+rVV10": {"on_each_member's_sign": {"agree": 3, "disagree": 0}, "on_each_pair's_order": {"agree": 0, "disagree": 0, "too_close_to_tell": 3}, "mean_difference": 0.0567, "mean_absolute_difference_as_percent_of_the_mean_size": 13.9, "mean_absolute_difference_in_changes_between_members_as_percent_of_their_mean_size": null}, "ωB97M-V against r²SCAN+rVV10": {"on_each_member's_sign": {"agree": 3, "disagree": 0}, "on_each_pair's_order": {"agree": 0, "disagree": 0, "too_close_to_tell": 3}, "mean_difference": -0.0333, "mean_absolute_difference_as_percent_of_the_mean_size": 8.2, "mean_absolute_difference_in_changes_between_members_as_percent_of_their_mean_size": null}, "RPBE against r²SCAN+rVV10": {"on_each_member's_sign": {"agree": 0, "disagree": 3}, "on_each_pair's_order": {"agree": 0, "disagree": 0, "too_close_to_tell": 3}, "mean_difference": 0.653, "mean_absolute_difference_as_percent_of_the_mean_size": 160.7, "mean_absolute_difference_in_changes_between_members_as_percent_of_their_mean_size": null}}}, {"quantity": "the reaction energy, in eV", "methods_and_checks": ["A model of a step in thermal atomic layer etching. Materials and reagents are varied systematically, so this pair needn't be a known or workable etch. A star marks what is bound to the surface. Each gas is the one written molecule, though some would condense or form dimers, as those of Al and Ga do strongly. Plane-wave PAW DFT on slabs in the DFT code, with no zero-point terms. A learned potential proposed the structures, r²SCAN+rVV10 converged them, and any other method is a single point on those. This sort missed our check against the temperatures at which chlorosilanes begin to exchange Cl for F on fluoride powders, which tests only an order. Over 14 cases, the path's highest point over the free reagent in r²SCAN+rVV10 put 16 of 22 like pairs (73%) in the measured order, where the mark was 75% and chance gives 50%. No other reagent or sort of surface was tested. Si(CH₃)₄, which doesn't react, lay above SiCl₄ on 5 of the 5 fluorides that have both values, where the mark was 5 of 6. No single step's measured barrier was found. RPBE has no dispersion term, so can put a state that dispersion binds, as it does a large adsorbed molecule, far too high. The methods' agreement is therefore also counted without it. A search with twice the effort and another seed led DFT to a highest saddle or a product over 0.1 eV lower in 8 of 28 repeated cases (by up to 1.19 eV), and to another sort of outcome in 3. On bare oxides alone, it found a lower one in 4 of 7. "], "members": [{"member": "0", "note": "F* + AlCl(CH₃)₂ → Cl* + AlF(CH₃)₂. The surface after is in the lowest form that was found with the ligand on that atom, and not the path's own. Its own record lists a doubt.", "r²SCAN+rVV10": 0.93, "rev-vdW-DF2": 0.86, "RPBE": 1.09, "HSE06-D3(BJ)": 0.81, "ωB97M-V": 0.85}, {"member": "1", "note": "F* + AlCl(CH₃)₂ → Cl* + AlF(CH₃)₂. The forms with several ligands are from one search alone. The surface after is in the lowest form that was found with the ligand on that atom, and not the path's own. r²SCAN+rVV10 chose that product, and in RPBE the path's own is lower. Its own record lists a doubt.", "r²SCAN+rVV10": 1.12, "rev-vdW-DF2": 1.03, "RPBE": 1.29, "HSE06-D3(BJ)": 0.97, "ωB97M-V": 1.03}, {"member": "2", "note": "F* + AlCl(CH₃)₂ → Cl* + AlF(CH₃)₂. The forms with several ligands are from one search alone. The surface after is in the lowest form that was found with the ligand on that atom, and not the path's own. r²SCAN+rVV10 chose that product, and in RPBE the path's own is lower. Its own record lists a doubt.", "r²SCAN+rVV10": 1.22, "rev-vdW-DF2": 1.11, "RPBE": 1.38, "HSE06-D3(BJ)": 1.05, "ωB97M-V": 1.12}], "agreement": {"margin": 0.03, "all methods but RPBE": {"on_each_member's_sign": {"agree": 3, "disagree": 0}, "on_each_pair's_order": {"agree": 3, "disagree": 0}}, "all methods": {"on_each_member's_sign": {"agree": 3, "disagree": 0}, "on_each_pair's_order": {"agree": 3, "disagree": 0}}, "rev-vdW-DF2 against r²SCAN+rVV10": {"on_each_member's_sign": {"agree": 3, "disagree": 0}, "on_each_pair's_order": {"agree": 3, "disagree": 0}, "mean_difference": -0.09, "mean_absolute_difference_as_percent_of_the_mean_size": 8.3, "mean_absolute_difference_in_changes_between_members_as_percent_of_their_mean_size": 13.8}, "HSE06-D3(BJ) against r²SCAN+rVV10": {"on_each_member's_sign": {"agree": 3, "disagree": 0}, "on_each_pair's_order": {"agree": 3, "disagree": 0}, "mean_difference": -0.147, "mean_absolute_difference_as_percent_of_the_mean_size": 13.5, "mean_absolute_difference_in_changes_between_members_as_percent_of_their_mean_size": 17.2}, "ωB97M-V against r²SCAN+rVV10": {"on_each_member's_sign": {"agree": 3, "disagree": 0}, "on_each_pair's_order": {"agree": 3, "disagree": 0}, "mean_difference": -0.09, "mean_absolute_difference_as_percent_of_the_mean_size": 8.3, "mean_absolute_difference_in_changes_between_members_as_percent_of_their_mean_size": 6.9}, "RPBE against r²SCAN+rVV10": {"on_each_member's_sign": {"agree": 3, "disagree": 0}, "on_each_pair's_order": {"agree": 3, "disagree": 0}, "mean_difference": 0.163, "mean_absolute_difference_as_percent_of_the_mean_size": 15.0, "mean_absolute_difference_in_changes_between_members_as_percent_of_their_mean_size": 3.4}}}]}